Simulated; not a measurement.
{"material": "amorphous La₀.₇Sr₀.₃O₁.₃₅ on 4H-SiC", "family": "amorphous insulators on GaN and silicon carbide", "design": {"channel": "4H-SiC", "host": "La", "guest": "Sr", "share": 0.3, "nitrogen": 0}, "what": "one cell of amorphous La₀.₇Sr₀.₃O₁.₃₅", "formula": "La28Sr12O54", "method": "Quenched from the melt with the learned potential PET-MAD, which also gave the vibrations, and relaxed with its cell in r²SCAN (our DFT code). The gap with vibrations is from one snapshot, so its difference from the gap at rest is noisy. A gap is at Γ. It passes over one filled level for every 20 anions, and up to as many empty ones that are spread over fewer than ten atoms. The optical permittivity is from r²SCAN in VASP.", "check_against_measurements": {"summary": "Barriers for holes were compared with 18 photoemission values from three groups, mostly of simple oxides on GaN. A change of insulator within one group's values was 0.63 eV off, against 1.03 eV for predicting no change, but among the metal oxides alone it was hardly better than predicting no change. Barriers for electrons failed the same check (1.6 eV off, no better than no change), and oxynitrides, the interface's own dipole and the other properties are unchecked.", "properties": {"barrier for holes": {"bar": "missed, with an error in a change of 0.63 eV, where 0.5 was allowed and predicting no change gives 1.03", "least_change_taken_as_resolved": "0.65 eV"}}, "failed": {"barrier for electrons": "an error in a change of 1.63 eV, against a bar of 0.50 and 1.60 for predicting no change"}}, "known_limit": "Against 12 measured cases on GaN and SiC, ten of this method's conduction edges were within about 0.8 eV, as often high as low. MgO's was about 3 eV too low, and that of an oxide of Al and Ti 1.5 eV too high. So a change in the barrier for electrons between insulators was no better than predicting none.", "caveats": ["By our own rule, a cell is partly crystallised if its cations' strongest Bragg peak is over half a perfect crystal's. Glassy ones have 0.15 to 0.4 of it, and some lie between.", "The hybrid's gaps of these glasses can miss those of real films by about 2 eV either way. Silica's is 9.9 eV against a measured 8.9 (Afanas'ev and Stesmans, 2000), and MgO's barriers on GaN are 2.3 eV for holes and 0.1 for electrons, against a measured 1.2 and 2.8 (Supardan and colleagues, 2019)."], "quench_ps": 13.8, "partly_crystallised": false, "density_g_cm3": 5.114, "optical_permittivity_zz": 3.692, "gap_ev": {"r2scan": 2.947, "hse06": 3.898, "dielectric_dependent_pbe0": 4.801, "dielectric_dependent_pbe0_with_vibrations": 4.552}, "cations": {"La": {"anions_around": 5.821, "median_bond_angstrom": 2.421}, "Sr": {"anions_around": 5.333, "median_bond_angstrom": 2.535}}, "largest_force_left_ev_angstrom": 0.036, "structure_from_learned_potential": {"lattice_angstrom": [[12.34, 0.0, 0.0], [0.0, 12.34, 0.0], [0.0, 0.0, 12.34]], "sites_fractional": [["O", 0.6456, 0.2795, 0.3176], ["La", 0.0958, 0.3113, 0.1645], ["Sr", 0.9962, 0.8092, 0.0578], ["Sr", 0.8822, 0.29, 0.704], ["La", 0.2801, 0.4617, 0.3235], ["Sr", 0.3025, 0.6802, 0.5025], ["O", 0.6616, 0.918, 0.9716], ["O", 0.8471, 0.4514, 0.8099], ["La", 0.9918, 0.4381, 0.4525], ["O", 0.3077, 0.3152, 0.4715], ["La", 0.8015, 0.5801, 0.1724], ["La", 0.6076, 0.4766, 0.479], ["La", 0.5519, 0.3842, 0.1764], ["O", 0.1662, 0.0376, 0.802], ["O", 0.351, 0.5935, 0.9413], ["La", 0.7606, 0.2188, 0.4601], ["O", 0.8997, 0.864, 0.4758], ["La", 0.7574, 0.9508, 0.6006], ["Sr", 0.4715, 0.4338, 0.7413], ["O", 0.1133, 0.6777, 0.9408], ["O", 0.7013, 0.221, 0.7769], ["O", 0.345, 0.5753, 0.6724], ["O", 0.3211, 0.6467, 0.3048], ["Sr", 0.7208, 0.8604, 0.1445], ["La", 0.7966, 0.5574, 0.6597], ["O", 0.8739, 0.168, 0.3277], ["Sr", 0.0358, 0.1092, 0.9824], ["La", 0.5283, 0.7204, 0.6529], ["La", 0.4708, 0.2475, 0.4096], ["O", 0.6207, 0.0828, 0.5082], ["O", 0.5173, 0.6432, 0.4752], ["Sr", 0.4999, 0.9552, 0.4115], ["O", 0.3121, 0.3379, 0.8087], ["La", 0.0366, 0.6827, 0.3295], ["La", 0.0178, 0.0576, 0.6888], ["O", 0.7174, 0.7583, 0.6105], ["La", 0.3332, 0.4058, 0.0012], ["O", 0.5248, 0.4225, 0.9405], ["O", 0.4505, 0.5367, 0.1369], ["La", 0.5662, 0.1528, 0.6811], ["O", 0.6125, 0.5437, 0.6646], ["O", 0.4741, 0.438, 0.3491], ["O", 0.5836, 0.7327, 0.8388], ["O", 0.5377, 0.3143, 0.5757], ["Sr", 0.7714, 0.7929, 0.8492], ["La", 0.7599, 0.738, 0.4146], ["O", 0.3876, 0.0418, 0.9917], ["O", 0.15, 0.1329, 0.241], ["O", 0.3924, 0.2854, 0.1757], ["O", 0.3727, 0.8212, 0.7773], ["O", 0.8981, 0.9097, 0.7214], ["La", 0.9874, 0.7683, 0.6217], ["O", 0.6976, 0.1835, 0.0295], ["La", 0.9691, 0.5641, 0.905], ["La", 0.797, 0.2406, 0.1689], ["O", 0.3695, 0.0979, 0.3544], ["O", 0.934, 0.1463, 0.826], ["O", 0.9141, 0.6254, 0.51], ["O", 0.1547, 0.5475, 0.4531], ["O", 0.2157, 0.2236, 0.0267], ["O", 0.4134, 0.0595, 0.7415], ["O", 0.6334, 0.6844, 0.1229], ["O", 0.8709, 0.1019, 0.5645], ["La", 0.3212, 0.1148, 0.156], ["La", 0.2572, 0.6821, 0.8039], ["O", 0.9652, 0.5254, 0.2667], ["La", 0.5016, 0.9258, 0.8782], ["La", 0.7678, 0.0668, 0.9052], ["La", 0.5397, 0.612, 0.9781], ["O", 0.7298, 0.4171, 0.1091], ["La", 0.5126, 0.6594, 0.2817], ["O", 0.9491, 0.2655, 0.068], ["O", 0.2081, 0.4649, 0.1327], ["O", 0.6895, 0.5753, 0.3315], ["La", 0.297, 0.1521, 0.8621], ["O", 0.9154, 0.6668, 0.7628], ["O", 0.1744, 0.7772, 0.6421], ["Sr", 0.7073, 0.3518, 0.9207], ["O", 0.1174, 0.3399, 0.3457], ["O", 0.6224, 0.8344, 0.3223], ["O", 0.1302, 0.0331, 0.5299], ["Sr", 0.2487, 0.6569, 0.1108], ["O", 0.4088, 0.8523, 0.5428], ["La", 0.2854, 0.9384, 0.6494], ["O", 0.8612, 0.6715, 0.0018], ["O", 0.0509, 0.3285, 0.5947], ["La", 0.1899, 0.18, 0.4209], ["O", 0.867, 0.7507, 0.2504], ["O", 0.6484, 0.9851, 0.7516], ["Sr", 0.226, 0.4046, 0.6284], ["O", 0.1153, 0.7701, 0.1994], ["O", 0.8978, 0.9744, 0.0242], ["Sr", 0.977, 0.0174, 0.3888], ["O", 0.8022, 0.396, 0.5371]]}, "structure_after_r2scan": {"lattice_angstrom": [[12.383, 0.298, 0.309], [0.298, 12.472, 0.201], [0.309, 0.201, 12.222]], "sites_fractional": [["O", 0.6541, 0.2821, 0.3168], ["La", 0.0933, 0.3189, 0.1712], ["Sr", 0.9877, 0.8001, 0.0453], ["Sr", 0.8899, 0.2821, 0.6999], ["La", 0.2864, 0.4663, 0.3223], ["Sr", 0.299, 0.6836, 0.5022], ["O", 0.6546, 0.9158, 0.969], ["O", 0.8505, 0.4442, 0.8034], ["La", 0.9949, 0.4427, 0.4525], ["O", 0.3127, 0.3207, 0.4786], ["La", 0.8022, 0.5739, 0.1711], ["La", 0.6062, 0.48, 0.4801], ["La", 0.5549, 0.3884, 0.1738], ["O", 0.1578, 0.0431, 0.8157], ["O", 0.3577, 0.5873, 0.9312], ["La", 0.7635, 0.2252, 0.4647], ["O", 0.9061, 0.8645, 0.4644], ["La", 0.7601, 0.9528, 0.5955], ["Sr", 0.4682, 0.4369, 0.7453], ["O", 0.1048, 0.6623, 0.9321], ["O", 0.6979, 0.2192, 0.7752], ["O", 0.333, 0.5698, 0.6705], ["O", 0.3156, 0.6534, 0.3036], ["Sr", 0.7173, 0.8524, 0.137], ["La", 0.7939, 0.5537, 0.6574], ["O", 0.8835, 0.1796, 0.3299], ["Sr", 0.0271, 0.1049, 0.9847], ["La", 0.5247, 0.7237, 0.6515], ["La", 0.4765, 0.2497, 0.4114], ["O", 0.6234, 0.0871, 0.5091], ["O", 0.507, 0.6425, 0.4772], ["Sr", 0.505, 0.9602, 0.4168], ["O", 0.3158, 0.3336, 0.8148], ["La", 0.036, 0.6777, 0.3133], ["La", 0.0146, 0.0362, 0.6985], ["O", 0.7072, 0.766, 0.6006], ["La", 0.3376, 0.4004, 0.0044], ["O", 0.5291, 0.4172, 0.947], ["O", 0.4461, 0.5431, 0.1385], ["La", 0.5641, 0.1553, 0.6857], ["O", 0.6091, 0.5455, 0.6683], ["O", 0.48, 0.444, 0.3506], ["O", 0.581, 0.7349, 0.8376], ["O", 0.5439, 0.3168, 0.5741], ["Sr", 0.7646, 0.7892, 0.8427], ["La", 0.7622, 0.7417, 0.4083], ["O", 0.3826, 0.0414, 0.9987], ["O", 0.1526, 0.1389, 0.2609], ["O", 0.3994, 0.2901, 0.1857], ["O", 0.3667, 0.8213, 0.7835], ["O", 0.8947, 0.8955, 0.7169], ["La", 0.9896, 0.7587, 0.6088], ["O", 0.7011, 0.1842, 0.0345], ["La", 0.9624, 0.5567, 0.9001], ["La", 0.8012, 0.2388, 0.1677], ["O", 0.3758, 0.1056, 0.3643], ["O", 0.9267, 0.1385, 0.8283], ["O", 0.9069, 0.6244, 0.5031], ["O", 0.1501, 0.5532, 0.4618], ["O", 0.2243, 0.2341, 0.0388], ["O", 0.4089, 0.0596, 0.7439], ["O", 0.6292, 0.6792, 0.1193], ["O", 0.8753, 0.1011, 0.5678], ["La", 0.3244, 0.1237, 0.169], ["La", 0.2518, 0.6809, 0.8029], ["O", 0.9682, 0.5175, 0.2594], ["La", 0.496, 0.9237, 0.8779], ["La", 0.7591, 0.0632, 0.9062], ["La", 0.5421, 0.6062, 0.9749], ["O", 0.7338, 0.4179, 0.1032], ["La", 0.5106, 0.6637, 0.2815], ["O", 0.9572, 0.2683, 0.0683], ["O", 0.2122, 0.4668, 0.1377], ["O", 0.693, 0.5822, 0.334], ["La", 0.2894, 0.1507, 0.8694], ["O", 0.9131, 0.6569, 0.7517], ["O", 0.17, 0.7862, 0.6449], ["Sr", 0.7121, 0.3464, 0.9169], ["O", 0.1297, 0.3503, 0.3475], ["O", 0.6186, 0.8342, 0.3169], ["O", 0.134, 0.0369, 0.5402], ["Sr", 0.257, 0.653, 0.1044], ["O", 0.4077, 0.8537, 0.5442], ["La", 0.284, 0.9401, 0.6549], ["O", 0.8536, 0.6703, 0.994], ["O", 0.0622, 0.3198, 0.5865], ["La", 0.1905, 0.1935, 0.4397], ["O", 0.8673, 0.7424, 0.2367], ["O", 0.6467, 0.9868, 0.7504], ["Sr", 0.2251, 0.4096, 0.6311], ["O", 0.112, 0.7648, 0.1802], ["O", 0.8911, 0.9737, 0.0247], ["Sr", 0.9928, 0.028, 0.3921], ["O", 0.8088, 0.3957, 0.5386]]}, "run_times": ["r²SCAN and HSE06 on the channel's crystal in our DFT code (8 atoms): 8 s on 16 vCPUs (Intel Xeon).", "melt, quench and vibrations of the glass with PET-MAD, 6 runs (94 atoms): 1,243 to 1,308 s each on 4 vCPUs (AMD EPYC).", "r²SCAN relaxation of the glass in our DFT code, 6 runs (94 atoms): 327 to 1,416 s each on 16 vCPUs (Intel Xeon).", "levels of the glass in our DFT code, once with HSE06 and twice with dielectric-dependent PBE0, 6 runs (94 atoms): 475 to 871 s each on 16 vCPUs (Intel Xeon).", "melt and quench of the insulator on the channel with PET-MAD, 10 runs (267 atoms): 1,314 to 2,033 s each on 16 vCPUs (AMD EPYC).", "r²SCAN relaxation of the stack in our DFT code, 10 runs (363 atoms): 246 to 812 s each on 16 vCPUs (Intel Xeon)."]}